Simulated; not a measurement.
{"formula": "NaCaZnScSi4O12", "space_group": "C2", "property": "band gap", "method": {"name": "HSE06, without phonons or spin–orbit coupling, but for the values that name the coupling", "program": "dft"}, "notes": ["HSE06's band edges were sought on its k-mesh, at points where the ground state's bands lie at or near their edges, and where its own levels pointed to a narrower gap. So a place that symmetry doesn't fix is usually taken from those bands, and is only rough.", "Coordinates of k are in the reciprocal axes of the conventional cell."], "structure": {"cell": {"a": 9.832, "b": 8.977, "c": 5.295, "beta": 106.19}, "sites": [["Na", "2a", 0, -0.0004, 0], ["Ca", "2b", 0, 0.3959, 0.5], ["Zn", "2a", 0, 0.5994, 0], ["Sc", "2b", 0, 0.7975, 0.5], ["Si", "4c", 0.2111, 0.1075, 0.511], ["Si", "4c", 0.2112, 0.2887, 0.0131], ["O", "4c", 0.1176, 0.6108, 0.4011], ["O", "4c", 0.1183, 0.7808, 0.8939], ["O", "4c", 0.1379, 0.4462, 0.9278], ["O", "4c", 0.1411, 0.9477, 0.4368], ["O", "4c", 0.149, 0.2151, 0.2473], ["O", "4c", 0.1505, 0.1859, 0.7408]], "relaxed_in": "r²SCAN", "starting_structure": "a calculated one from the Materials Project"}, "values": {"band_gap_eV": 6.62, "gap_type": "indirect", "valence_top_at": "near k = (0, 0.67, 0)", "conduction_bottom_at": "Γ", "least_direct_gap_eV": 6.82, "least_direct_gap_at": "Γ", "band_gap_with_spin_orbit_eV": 6.62}, "ground_state": {"method": "r²SCAN", "program": "dft", "energy_above_hull_meV_per_atom": 4, "band_gap_eV": 5.44, "magnetic_order": "none"}, "notes_on_the_results": {"notes": ["Spin–orbit coupling doesn't change the gap in r²SCAN on this structure, and so is taken not to change HSE06's."], "on_the_method": {"known_error": "In our tests on 19 crystals other than halides to which it gave over 6 eV, HSE06 missed the measured gap, mostly an edge of absorption, by 0.65 eV on average, and was usually too narrow."}}, "run_times": {"this_property": ["HSE06 single point with band energies (20 atoms, 30 k-points, bands at 6 k-points): 25 s on 16 vCPUs (Intel Xeon).", "r²SCAN+SOC single point with band energies (20 atoms, 45 k-points, with a search for the band edges over many further k-points): 30 s on 16 vCPUs (AMD EPYC).", "Together these used 15 vCPU-minutes.", "Of these, the runs added for a study of the band edges with spin–orbit coupling (methods run: r²SCAN+SOC) used 8.0 vCPU-minutes.", "A calculation may also rest on runs that weren't added for it."]}}